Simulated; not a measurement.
{"formula": "CsBe2AcF8", "space_group": "R-3", "property": "band gap", "method": {"name": "HSE06, without phonons or spin–orbit coupling, but for the values that name the coupling", "program": "dft"}, "notes": ["The change that spin–orbit coupling makes to the gap is from HSE06 made self-consistent with it."], "values": {"band_gap_eV": 8.62, "gap_type": "direct", "valence_top_at": "Γ", "conduction_bottom_at": "Γ", "least_direct_gap_eV": 8.62, "band_gap_with_spin_orbit_eV": 8.54, "least_direct_gap_with_spin_orbit_eV": 8.54}, "structure": {"cell": {"a": 5.167, "c": 26.014}, "sites": [["Cs", "3a", 0, 0, 0], ["Be", "6c", 0, 0, 0.2454], ["Ac", "3b", 0, 0, 0.5], ["F", "6c", 0, 0, 0.3023], ["F", "18f", 0.0309, 0.2942, 0.7786]], "relaxed_in": "r²SCAN", "starting_structure": "a calculated one from the Alexandria database"}, "ground_state": {"method": "r²SCAN", "program": "dft", "energy_above_hull_meV_per_atom": 74, "band_gap_eV": 7.31, "band_gap_with_spin_orbit_eV": 7.25, "magnetic_order": "none"}, "notes_on_the_results": {"on_the_method": {"known_error": "In our tests on 19 halides to which it gave over 6 eV, HSE06 was 2 eV narrower than the measured gap on average."}}, "run_times": {"this_property": ["HSE06 single point, 2 runs (12 atoms): 15 s (25 k-points) and 21 s (32 k-points) on 16 vCPUs (Intel Xeon).", "HSE06+SOC single point (12 atoms, 25 k-points): 90 s on 32 vCPUs (Intel Xeon).", "Together these used 58 vCPU-minutes."]}}